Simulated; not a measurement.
{"formula": "Cm(OH)2Br", "space_group": "P2_1/m", "property": "refractive index and optical absorption", "method": {"name": "r²SCAN by independent particles, moved to HSE06's gap, without excitons, local fields, phonons or spin–orbit coupling", "program": "dft", "known_error": "We have no test on magnets, and in our tests on 54 other crystals with direct gaps over 1.2 eV, it missed the refractive index measured below the gap by 3% on average."}, "notes": ["In a magnet one shift for all transitions is crude, and those within an ion's own shell, which colour many such crystals, are missing. If p, d or f levels of Cm form a band edge, spin–orbit coupling mixes them, which can brighten a weak or forbidden transition, though not one that parity forbids, and can shrink the spread between polarisations. r²SCAN misplaces the f levels of Cm, so the transitions from or to them are unreliable.", "Spin–orbit coupling, which is left out, narrows the band gap by an estimated 0.39 eV, and may move the onsets by as much.", "The onsets share the error of HSE06's gap. We have no test on such magnets, and in our tests on four magnetic dioxides of actinides HSE06 missed the measured gap by 0.3 eV on average.", "The remaining notes are on the crystal's structure and ground state.", "Nearly all the compounds of Cm from which the hull is built are copies of like elements' compounds, so a missing competing phase is likelier than usual.", "The gap in r²SCAN is typically 20 to 30% too narrow, by our tests.", "With spin–orbit coupling a gap in r²SCAN is usually too narrow, so it needn't be nearer the real one than the gap without.", "r²SCAN can choose the wrong magnetic order, or give one to a crystal that really has none."], "structure": {"cell": {"a": 6.273, "b": 3.889, "c": 7.059, "beta": 111.71}, "sites": [["Cm", "2e", 0.195, 0.25, 0.3761], ["O", "2e", 0.0681, 0.25, 0.6573], ["O", "2e", 0.6038, 0.25, 0.4242], ["H", "2e", 0.1861, 0.25, 0.7925], ["H", "2e", 0.6137, 0.25, 0.2908], ["Br", "2e", 0.7342, 0.25, 0.9398]], "relaxed_in": "r²SCAN", "starting_structure": "a guess, made by putting other elements into another crystal's structure, with its cell estimated from like compounds, by learned potentials and a fit to DFT's volumes"}, "values": {"refractive_index_at_long_wavelengths": 1.93, "electronic_permittivity": 3.71, "refractive_index_at_589_nm": 1.96, "refractive_index_at_589_nm_by_polarisation": {"perpendicular to the bc plane": 1.93, "along b": 1.96, "along c": 1.98}, "birefringence_at_long_wavelengths": 0.056, "birefringence_at_589_nm": 0.058, "abbe_number": 43, "onset_of_direct_absorption_at_1_per_μm_eV": 5.57, "onset_above_band_gap_eV": 0.08, "onset_of_direct_absorption_at_10_per_μm_eV": 5.8, "direct_absorption_at_589_nm_per_μm": 0, "efficiency_of_an_ideal_solar_cell_0.5_μm_thick_by_direct_absorption_percent": 0.0}, "ground_state": {"method": "r²SCAN", "program": "dft", "energy_above_hull_meV_per_atom": 0, "magnetic_order": "antiferromagnetic"}, "notes_on_the_results": {"notes": ["Every transition is moved up by 1.29 eV, which makes the least direct gap 5.48 eV, as in HSE06. That is also its band gap.", "The transition across r²SCAN's least direct gap is weak: its Kane energy 2|p|²/m is 0.11 eV, as a mean over polarisations. That is summed over the 3 transitions within about 0.03 eV of the lowest. The first transition at that point whose mean Kane energy is 1 eV or more lies 0.81 eV higher.", "Some polarisation reaches 1 per μm at 5.51 eV, and at 5.59 eV all of them do, a spread of 0.08 eV. The first polarisation lies at 22° from a and the last at 50° from c, 84° apart.", "Up to 12 eV, the mean ε₂, smoothed by 0.1 eV, has peaks of 1.2 at 6.1 eV and 5.9 at 8.8 eV."]}, "run_times": {"this_property": ["HSE06 single point with band energies (24 atoms, 3×3×3 k-mesh, bands at 8 k-points, spin-polarised): 5.3 min on 16 vCPUs (AMD EPYC).", "r²SCAN single point with independent-particle optics, 2 runs (24 atoms, 120 k-points, spin-polarised): 30 s (1 k-point for the optics, 89 empty bands) and 16 min (118 empty bands, k·p interpolation between the k-points) on 16 vCPUs (AMD EPYC).", "Together these used 5.7 vCPU-hours."]}}